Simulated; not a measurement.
{"formula": "CuSiF6·4H2O", "space_group": "P2_1/c", "property": "refractive index and optical absorption", "method": {"name": "r²SCAN+rVV10 by independent particles, moved to HSE06's gap, without excitons, local fields, phonons or spin–orbit coupling", "program": "dft", "known_error": "We have no test on magnets, and in our tests on 54 other crystals with direct gaps over 1.2 eV, it missed the refractive index measured below the gap by 3% on average."}, "notes": ["The onsets share the error of HSE06's gap. In our tests on nine magnetic oxides of copper, HSE06's gap was always wider than the measured one, by 1.4 eV on average.", "Coordinates of k are in the reciprocal axes of the conventional cell.", "The remaining notes are on the crystal's structure and ground state.", "Without a U, the gap in r²SCAN+rVV10 of a compound with moments on an open d shell can be several times too narrow.", "r²SCAN+rVV10 can choose the wrong magnetic order, or give one to a crystal that really has none."], "caution": "Some of these results are doubtful; see the notes after them.", "structure": {"cell": {"a": 6.226, "b": 9.243, "c": 6.38, "beta": 110.99}, "sites": [["Cu", "2a", 0, 0, 0], ["H", "4e", 0.0236, 0.216, 0.2668], ["H", "4e", 0.2073, 0.7231, 0.4416], ["H", "4e", 0.2534, 0.097, 0.7962], ["H", "4e", 0.3329, 0.1587, 0.0486], ["Si", "2d", 0.5, 0, 0.5], ["O", "4e", 0.0944, 0.657, 0.3433], ["O", "4e", 0.2, 0.1337, 0.915], ["F", "4e", 0.2744, 0.0689, 0.5563], ["F", "4e", 0.3157, 0.5857, 0.7734], ["F", "4e", 0.4993, 0.1481, 0.3413]], "relaxed_in": "r²SCAN+rVV10", "starting_structure": "a calculated one from the Materials Project"}, "values": {"refractive_index_at_long_wavelengths": 1.42, "electronic_permittivity": 2.01, "refractive_index_at_589_nm": 1.42, "refractive_index_at_589_nm_by_polarisation": {"at 5° from a": 1.42, "along b": 1.42, "nearly perpendicular to the ab plane": 1.43}, "birefringence_at_long_wavelengths": 0.011, "birefringence_at_589_nm": 0.011, "abbe_number": 110, "onset_of_direct_absorption_at_1_per_μm_eV": 6.23, "onset_above_band_gap_eV": 1.12, "onset_of_direct_absorption_at_10_per_μm_eV": 7.29, "direct_absorption_at_589_nm_per_μm": 0, "efficiency_of_an_ideal_solar_cell_0.5_μm_thick_by_direct_absorption_percent": 0.0}, "ground_state": {"method": "r²SCAN+rVV10", "program": "dft", "energy_above_hull_meV_per_atom": 0, "magnetic_order": "ferromagnetic", "kind_of_order_is_decided_in_this_method": false}, "notes_on_the_results": {"notes": ["Every transition is moved up by 3.33 eV, which makes the least direct gap 5.13 eV, as in HSE06. That is also its band gap, to within 0.02 eV.", "The transition across r²SCAN+rVV10's least direct gap, at the zone-boundary point k = (0.5, 0, 0), is forbidden or nearly so: its Kane energy 2|p|²/m is under 0.01 eV. No transition at that point up to 3.0 eV higher has a mean Kane energy of 1 eV.", "Direct absorption that is under 1 per μm, but can still matter in a thick piece, begins at the least direct gap of 5.13 eV.", "Some polarisation reaches 1 per μm at 5.13 eV, but from 5.19 to 6.21 eV none does, and only at 7.29 eV do they all. The first polarisation lies along b and the last at 8° from a, 90° apart. In between, the strongest absorption falls back to 0.00 per μm, at 5.35 eV.", "Up to 12 eV, the mean ε₂, smoothed, has peaks of 0.64 at 7.4 eV, 0.58 at 7.7 eV and 0.44 at 10.4 eV.", "The shift exceeds the gap that it corrects, so the strength of the absorption near the edge is uncertain. Where that absorption is strong, the index is uncertain too, even at long wavelengths. In a magnet one shift for all transitions is crude, and those within an ion's own shell, which colour many such crystals, are missing. Local fields would lower the index and the absorption most for light polarised perpendicular to its chains.", "A weaker band lies below the main absorption, and the onset at 1 per μm may be either's.", "The remaining notes are on the crystal's structure and ground state.", "The magnetic order is undecided, since the lowest states are too close to rank with confidence."]}, "run_times": {"this_property": ["HSE06 single point with band energies (40 atoms, 24 k-points, bands at 4 k-points, spin-polarised): 79 s on 16 vCPUs (AMD EPYC).", "r²SCAN+rVV10 single point with independent-particle optics, 2 runs (40 atoms, 120 k-points, spin-polarised): 75 s (1 k-point for the optics, 51 empty bands) and 16 min (89 empty bands) on 16 vCPUs (AMD EPYC).", "Together these used 5.0 vCPU-hours."]}}